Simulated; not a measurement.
{"material": "amorphous Zr₀.₆Pr₀.₄O₁.₈ on monolayer WSe₂", "family": "amorphous insulators on monolayer channels", "design": {"channel": "WSe2", "host": "Zr", "guest": "Pr", "share": 0.4, "nitrogen": 0}, "what": "one cell of amorphous Zr₀.₆Pr₀.₄O₁.₈", "formula": "Pr14Zr21O63", "method": "Quenched from the melt with the learned potential PET-MAD, which also gave the vibrations, and relaxed with its cell in r²SCAN (our DFT code). The gap with vibrations is from one snapshot, so its difference from the gap at rest is noisy. A gap is at Γ. It passes over one filled level for every 20 anions, and up to as many empty ones that are spread over fewer than ten atoms. The optical permittivity is from r²SCAN in VASP.", "check_against_measurements": {"summary": "This method failed its check, against 20 barriers for holes by photoemission on MoS₂ and WS₂ of one or more layers. A change of insulator was 1.31 eV off (root mean square), where 0.5 was allowed and predicting no change gives 1.28. The values were 1.0 eV off, and the worst, one each of TiO₂ and ZnO, 2.5 eV. Three changes of channel on silica were 0.95 eV off, against 0.57. Six conduction edges by internal photoemission were from 0.4 eV too low to 1.4 eV too high. These figures are from before hydrogen was tethered to the anions in the melt. The channel's gap, which the barrier for electrons subtracts, is unchecked, as are the density, the permittivity and the bonds.", "properties": {}}, "known_limit": "Where our DFT code holds a lanthanide's 4f shell in the core, it uses pslibrary's PAW files with an added f projector. That projector was set by agreement with VASP, so a repeat in VASP isn't wholly independent.", "caveats": ["The learned potential treated Pr as La. DFT has Pr with its 4f shell in the core, so the edges leave out any 4f levels.", "By our own rule, a cell is partly crystallised if its cations' strongest Bragg peak is over half a perfect crystal's. Glassy ones have 0.15 to 0.4 of it, and some lie between.", "The hybrid's gaps of these glasses can miss those of real films by about 2 eV either way. Silica's is 9.9 eV against a measured 8.9 (Afanas'ev and Stesmans, 2000)."], "quench_ps": 13.8, "partly_crystallised": true, "density_g_cm3": 5.767, "optical_permittivity_zz": 4.344, "gap_ev": {"r2scan": 4.101, "hse06": 5.14, "dielectric_dependent_pbe0": 5.719, "dielectric_dependent_pbe0_with_vibrations": 5.686}, "cations": {"Pr": {"anions_around": 7.357, "median_bond_angstrom": 2.462}, "Zr": {"anions_around": 6.19, "median_bond_angstrom": 2.117}}, "largest_force_left_ev_angstrom": 0.018, "structure_from_learned_potential": {"lattice_angstrom": [[11.318, 0.0, 0.0], [0.0, 11.318, 0.0], [0.0, 0.0, 11.318]], "sites_fractional": [["Pr", 0.7047, 0.6125, 0.0922], ["Pr", 0.3856, 0.529, 0.0071], ["Pr", 0.7423, 0.0784, 0.7432], ["Zr", 0.8776, 0.8246, 0.6261], ["Zr", 0.8232, 0.4802, 0.3519], ["O", 0.4139, 0.9626, 0.5277], ["O", 0.9388, 0.9122, 0.4793], ["Pr", 0.6858, 0.9835, 0.0873], ["O", 0.7099, 0.8438, 0.6728], ["O", 0.4354, 0.733, 0.6513], ["O", 0.0609, 0.4807, 0.7818], ["O", 0.6525, 0.7977, 0.1952], ["O", 0.1405, 0.5028, 0.2958], ["Pr", 0.1862, 0.2913, 0.7389], ["O", 0.2136, 0.6021, 0.6221], ["O", 0.221, 0.8253, 0.5082], ["O", 0.3257, 0.109, 0.0072], ["O", 0.7567, 0.4159, 0.9874], ["Zr", 0.3813, 0.5414, 0.6269], ["O", 0.6015, 0.1259, 0.5987], ["Zr", 0.8173, 0.1648, 0.308], ["O", 0.4026, 0.0647, 0.3289], ["Pr", 0.8321, 0.7946, 0.3285], ["O", 0.3353, 0.56, 0.8064], ["Zr", 0.4861, 0.2707, 0.642], ["O", 0.2562, 0.3532, 0.936], ["Zr", 0.1817, 0.2302, 0.0299], ["Zr", 0.636, 0.432, 0.8374], ["O", 0.4001, 0.9495, 0.8127], ["O", 0.8771, 0.0023, 0.9231], ["O", 0.4813, 0.9572, 0.1221], ["O", 0.075, 0.891, 0.9774], ["O", 0.7129, 0.3731, 0.4592], ["O", 0.053, 0.7556, 0.2987], ["O", 0.1016, 0.1307, 0.8801], ["Zr", 0.9008, 0.8024, 0.9516], ["Zr", 0.1718, 0.6272, 0.8044], ["O", 0.2542, 0.2384, 0.192], ["O", 0.4686, 0.5335, 0.4628], ["O", 0.7079, 0.6189, 0.3875], ["Zr", 0.4145, 0.1478, 0.1742], ["O", 0.3247, 0.3716, 0.6123], ["O", 0.4874, 0.3128, 0.2159], ["O", 0.5061, 0.6036, 0.1639], ["Zr", 0.313, 0.881, 0.6534], ["Pr", 0.061, 0.6179, 0.1458], ["Zr", 0.477, 0.7822, 0.1817], ["Zr", 0.9217, 0.174, 0.9777], ["O", 0.55, 0.1581, 0.0477], ["O", 0.4871, 0.2651, 0.4602], ["Pr", 0.5706, 0.7395, 0.4837], ["O", 0.9131, 0.3148, 0.2852], ["O", 0.1407, 0.039, 0.3834], ["O", 0.6146, 0.0029, 0.8796], ["O", 0.5947, 0.2388, 0.8002], ["O", 0.0143, 0.3379, 0.9946], ["Zr", 0.6395, 0.3096, 0.099], ["Zr", 0.5532, 0.4015, 0.3712], ["O", 0.8751, 0.2444, 0.8153], ["O", 0.5303, 0.384, 0.9806], ["O", 0.43, 0.7505, 0.0009], ["O", 0.0398, 0.1369, 0.1105], ["O", 0.6419, 0.1465, 0.2965], ["O", 0.3721, 0.185, 0.7483], ["Pr", 0.0941, 0.6417, 0.4604], ["Zr", 0.0347, 0.0578, 0.5278], ["Zr", 0.5534, 0.0625, 0.4398], ["O", 0.2021, 0.8122, 0.7875], ["O", 0.6527, 0.9205, 0.4243], ["O", 0.7825, 0.1881, 0.0931], ["O", 0.9355, 0.0056, 0.6855], ["O", 0.7965, 0.4612, 0.7552], ["O", 0.9638, 0.4552, 0.4674], ["O", 0.2587, 0.8848, 0.1996], ["O", 0.6857, 0.4236, 0.2321], ["O", 0.0701, 0.2382, 0.5666], ["O", 0.1672, 0.0117, 0.6609], ["Zr", 0.4705, 0.1125, 0.8821], ["Pr", 0.0519, 0.949, 0.1945], ["Pr", 0.5632, 0.7907, 0.8291], ["Zr", 0.0657, 0.9664, 0.8058], ["O", 0.9205, 0.6155, 0.9629], ["O", 0.422, 0.7903, 0.35], ["O", 0.7259, 0.7962, 0.9604], ["O", 0.8742, 0.5868, 0.2208], ["O", 0.8538, 0.0055, 0.2482], ["O", 0.8743, 0.1491, 0.4766], ["Pr", 0.1089, 0.3189, 0.3502], ["Pr", 0.2859, 0.8848, 0.9862], ["O", 0.5342, 0.4409, 0.6859], ["Pr", 0.8752, 0.3334, 0.6006], ["O", 0.5926, 0.5921, 0.8932], ["Zr", 0.9173, 0.4505, 0.8903], ["Zr", 0.294, 0.922, 0.3756], ["O", 0.1936, 0.6401, 0.9813], ["O", 0.8998, 0.6894, 0.5227], ["O", 0.9714, 0.7936, 0.7773], ["O", 0.9073, 0.8053, 0.1243]]}, "structure_after_r2scan": {"lattice_angstrom": [[11.323, 0.172, -0.134], [0.172, 10.806, -0.473], [-0.134, -0.473, 11.548]], "sites_fractional": [["Pr", 0.717, 0.629, 0.0747], ["Pr", 0.3827, 0.5355, 0.9873], ["Pr", 0.7428, 0.0724, 0.7456], ["Zr", 0.8722, 0.8021, 0.6226], ["Zr", 0.8319, 0.4921, 0.3669], ["O", 0.4157, 0.9673, 0.5301], ["O", 0.963, 0.8739, 0.4881], ["Pr", 0.6882, 0.9902, 0.0933], ["O", 0.7097, 0.8359, 0.6758], ["O", 0.4311, 0.7368, 0.6541], ["O", 0.0523, 0.4659, 0.7754], ["O", 0.6548, 0.8071, 0.1936], ["O", 0.1366, 0.5073, 0.2987], ["Pr", 0.1917, 0.2757, 0.7426], ["O", 0.195, 0.6042, 0.6161], ["O", 0.2241, 0.8339, 0.5033], ["O", 0.3336, 0.1229, 0.0145], ["O", 0.7495, 0.4155, 0.9851], ["Zr", 0.3636, 0.5368, 0.6208], ["O", 0.6106, 0.1161, 0.5939], ["Zr", 0.8091, 0.1898, 0.3251], ["O", 0.3988, 0.0697, 0.3356], ["Pr", 0.8306, 0.8142, 0.323], ["O", 0.3197, 0.5612, 0.7964], ["Zr", 0.4852, 0.2624, 0.6371], ["O", 0.2497, 0.3611, 0.9446], ["Zr", 0.1843, 0.2428, 0.0416], ["Zr", 0.633, 0.4265, 0.8334], ["O", 0.4011, 0.9566, 0.8189], ["O", 0.8837, 0.0031, 0.9117], ["O", 0.4812, 0.9649, 0.1243], ["O", 0.0729, 0.8901, 0.9729], ["O", 0.7423, 0.3488, 0.4552], ["O", 0.0584, 0.7635, 0.282], ["O", 0.1106, 0.1323, 0.8869], ["Zr", 0.905, 0.8031, 0.9458], ["Zr", 0.1537, 0.6334, 0.7988], ["O", 0.2563, 0.2461, 0.2053], ["O", 0.4494, 0.5326, 0.466], ["O", 0.6661, 0.5728, 0.3987], ["Zr", 0.4223, 0.1543, 0.1867], ["O", 0.3172, 0.356, 0.6021], ["O", 0.4926, 0.3306, 0.2217], ["O", 0.5212, 0.6012, 0.1428], ["Zr", 0.3148, 0.8969, 0.6539], ["Pr", 0.0532, 0.6011, 0.1422], ["Zr", 0.4781, 0.7853, 0.1757], ["Zr", 0.9216, 0.1817, 0.99], ["O", 0.5549, 0.1618, 0.0587], ["O", 0.5063, 0.2646, 0.4619], ["Pr", 0.5569, 0.7344, 0.4895], ["O", 0.9328, 0.31, 0.2998], ["O", 0.1345, 0.044, 0.3816], ["O", 0.617, 0.0096, 0.8825], ["O", 0.6008, 0.2358, 0.7912], ["O", 0.0114, 0.354, 0.0119], ["Zr", 0.6362, 0.323, 0.097], ["Zr", 0.5677, 0.4074, 0.3779], ["O", 0.883, 0.2442, 0.8241], ["O", 0.5181, 0.3673, 0.9638], ["O", 0.4247, 0.7559, 0.997], ["O", 0.0478, 0.1396, 0.105], ["O", 0.6357, 0.1251, 0.2916], ["O", 0.3787, 0.1846, 0.7497], ["Pr", 0.0887, 0.6609, 0.4494], ["Zr", 0.0354, 0.0468, 0.5276], ["Zr", 0.5589, 0.0558, 0.4342], ["O", 0.1998, 0.8259, 0.7836], ["O", 0.663, 0.9026, 0.4307], ["O", 0.7818, 0.1913, 0.0942], ["O", 0.9321, 0.9883, 0.6813], ["O", 0.789, 0.4593, 0.7551], ["O", 0.9794, 0.4641, 0.4784], ["O", 0.2641, 0.889, 0.1947], ["O", 0.7112, 0.3881, 0.2482], ["O", 0.0758, 0.2357, 0.5701], ["O", 0.164, 0.0276, 0.6683], ["Zr", 0.4766, 0.131, 0.8895], ["Pr", 0.0534, 0.9511, 0.1884], ["Pr", 0.558, 0.7949, 0.8291], ["Zr", 0.0623, 0.9676, 0.8064], ["O", 0.9113, 0.6112, 0.9658], ["O", 0.4265, 0.7901, 0.3416], ["O", 0.7283, 0.8015, 0.9536], ["O", 0.862, 0.596, 0.233], ["O", 0.8618, 0.0179, 0.2596], ["O", 0.8779, 0.1386, 0.4842], ["Pr", 0.1246, 0.3164, 0.3725], ["Pr", 0.2857, 0.9029, 0.9849], ["O", 0.526, 0.4403, 0.6849], ["Pr", 0.8919, 0.3403, 0.6005], ["O", 0.5834, 0.5941, 0.8951], ["Zr", 0.9172, 0.4394, 0.883], ["Zr", 0.2937, 0.9258, 0.3721], ["O", 0.176, 0.6411, 0.9736], ["O", 0.8625, 0.6708, 0.4887], ["O", 0.9727, 0.7601, 0.7672], ["O", 0.9006, 0.8131, 0.116]]}, "run_times": ["r²SCAN and HSE06 on the channel in our DFT code, 2 runs (3 to 12 atoms): 24 to 45 s each on 16 vCPUs (AMD EPYC, Intel Xeon).", "melt, quench and vibrations of the glass with PET-MAD, 6 runs (98 atoms): 1,494 to 2,670 s each on 4 vCPUs (AMD EPYC).", "r²SCAN relaxation of the glass in our DFT code, 6 runs (98 atoms): 124 to 771 s each on 16 vCPUs (AMD EPYC, Intel Xeon).", "levels of the glass in our DFT code, once with HSE06 and twice with dielectric-dependent PBE0, 6 runs (98 atoms): 216 to 422 s each on 16 vCPUs (AMD EPYC, Intel Xeon).", "melt and quench of the film with PET-MAD, 16 runs (124 atoms): 1,286 to 2,872 s each on 4 vCPUs (AMD EPYC, Intel Xeon).", "relaxation of the sheet on the film with PET-MAD and D3, 16 runs (160 atoms): 384 to 839 s each on 4 vCPUs (AMD EPYC).", "r²SCAN+rVV10 relaxation of the stack in our DFT code, 16 runs (160 atoms): 88 to 340 s each on 16 vCPUs (AMD EPYC, Intel Xeon)."]}